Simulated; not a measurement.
{"formula": "Ba2NiPtO6", "space_group": "Fm-3m", "property": "electric field gradients and quadrupole couplings", "method": {"name": "r²SCAN+U (U = 2.4 eV on Ni)", "program": "dft", "known_error": "In our tests on 74 crystals, none a known magnet or with a U, 83 quadrupole couplings lay typically 10% from the measured ones, but small ones can be far off, and in four salts with nearly degenerate d orbitals Fe's Mössbauer splittings were mostly 1.6 to 3 times too large."}, "notes": ["The gradients are for atoms at rest. Vzz is the tensor's principal value of largest size. A coupling is the size of eQVzz/h, for the isotope's tabulated quadrupole moment Q (Stone, IAEA, INDC(NDS)-0833, 2021).", "Spin–orbit coupling is left out, which can move the gradients at and beside Pt. In our tests it moved some heavy elements' by next to nothing, and Bi's in Bi₂Se₃ by over half.", "The gradients are those of the magnetic state, whose order, uneven filling of the orbitals or slight distortion can give a site a gradient or an asymmetry that the structure's symmetry forbids. Where it makes a site's atoms differ, the largest is given. An NQR line leaves out the hyperfine field of that order, which would split it.", "The remaining notes are on the crystal's structure and ground state.", "The magnetic orders were compared without spin–orbit coupling, which is strong on Pt, and can change which is lowest.", "r²SCAN+U can choose the wrong magnetic order, or give one to a crystal that really has none."], "caution": "The crystal's structure or ground state is in some doubt; see the notes after the results.", "structure": {"cell": {"a": 8.066}, "sites": [["Ba", "8c", 0.25, 0.25, 0.25], ["Ni", "4a", 0, 0, 0], ["Pt", "4b", 0.5, 0.5, 0.5], ["O", "24e", 0.2567, 0, 0]], "relaxed_in": "r²SCAN+U (U = 2.4 eV on Ni)", "starting_structure": "a calculated one from the Alexandria database"}, "values": {"sites": {"Ba": {"Vzz_1e21_V_per_m2": 0.0}, "Ni": {"Vzz_1e21_V_per_m2": 0.0}, "Pt": {"Vzz_1e21_V_per_m2": 0.0}, "O": {"Vzz_1e21_V_per_m2": 13.1, "asymmetry": 0.0, "Vzz_axis": "along ⟨100⟩ (along its bonds to Ni and Pt)", "isotope": "17O", "quadrupole_coupling_size_MHz": 8.13, "highest_NQR_line_MHz": 2.44}}}, "ground_state": {"method": "r²SCAN+U", "program": "dft", "energy_above_hull_meV_per_atom": 64, "magnetic_order": "ferromagnetic"}, "notes_on_the_results": {"notes": ["Among the atoms of O, Vzz lies along 3 different directions.", "By Löwdin's projections, O's p orbital along the axis of Vzz holds 1.47 electrons, and the two across it 1.73 each on average. These counts move charge from anions to cations, so they compare only between sites with like neighbours, and to about 0.03 electron. In our tests such counts followed large changes of a gradient, but not always those of about 10%.", "The remaining notes are on the crystal's structure and ground state.", "The electrons with a U may settle in several states, and this is the lowest that a search found in this cell.", "The crystal comes out as a metal with its U, which suits insulators: a U favours moments, and an order of charges or orbitals that would open a gap can be missed."]}, "run_times": {"this_property": ["r²SCAN+U single point with electric field gradients (10 atoms, 15×15×15 k-mesh, spin-polarised): 23 s on 16 vCPUs (AMD EPYC).", "r²SCAN+U single point with electric field gradients (10 atoms, 11×11×11 k-mesh, spin-polarised): 37 s on 4 vCPUs (AMD EPYC).", "r²SCAN+U single point (10 atoms, 864 k-points, spin-polarised): 37 s on 4 vCPUs (AMD EPYC).", "Together these used 11 vCPU-minutes."]}}